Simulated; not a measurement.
{"formula": "Ba2Pd6AuP", "space_group": "C2/m", "property": "plasma frequency and Fermi velocity", "method": {"name": "r²SCAN", "program": "The DFT code and BoltzTraP2 26.3.1", "known_error": "In our tests on 28 metals, its plasma frequencies missed the measured ones by 13% in the median and were mostly too high, most of all in the magnets Fe and FeSn, at 1.7 and 2.6 times the measured."}, "notes": ["BoltzTraP2 interpolated the bands from 690 irreducible k-points. The sums over the Fermi surface are at 300 K, without spin–orbit coupling. The plasma frequency is Drude's, unscreened. All electrons are taken to have one mean free path λ, which isn't calculated. Correlations that make electrons heavier are left out."], "structure": {"cell": {"a": 11.579, "b": 5.682, "c": 8.208, "beta": 126.57}, "sites": [["Ba", "4i", 0.2745, 0, 0.8214], ["Pd", "4i", 0.254, 0, 0.3789], ["Pd", "8j", 0.0245, 0.2408, 0.3083], ["Au", "2a", 0, 0, 0], ["P", "2d", 0, 0.5, 0.5]], "relaxed_in": "r²SCAN", "starting_structure": "a calculated one from the Alexandria database"}, "values": {"plasma_frequency_eV": 2.27, "rms_fermi_velocity_1e5_m_per_s": 3.89, "resistivity_times_mean_free_path_1e-16_ohm_m2": 40.2, "lowest_plasma_frequency_eV": 1.57, "highest_plasma_frequency_eV": 2.58, "resistivity_times_mean_free_path_along_best_axis_1e-16_ohm_m2": 31.3, "resistivity_times_mean_free_path_along_worst_axis_1e-16_ohm_m2": 71.2}, "ground_state": {"method": "r²SCAN", "program": "dft", "energy_above_hull_meV_per_atom": 27, "magnetic_order": "none"}, "notes_on_the_results": {"notes": ["The plasma frequency is 2.58 eV at 5° from the normal to the ab plane, 2.52 along b and 1.57 at 5° from a, with a root mean square of 2.27. On their own k-mesh, these sums have 0.28 states per eV and atom at the Fermi level.", "The resistivity times λ is 31.3 × 10⁻¹⁶ Ω m² at 8° from the normal to the ab plane, 35.0 along b and 71.2 at 8° from a, with a harmonic mean of 40.2."]}, "run_times": {"this_property": ["r²SCAN single point with band energies, 5 runs (10 atoms, 240 k-points): from 18 s (bands at 320 k-points) to 34 s (bands at 95 k-points) on 16 vCPUs, summing to 1.9 min.", "BoltzTraP2, band interpolation and Boltzmann transport, 3 runs (10 atoms, 3 bands): from 3 s (95 irreducible k-points) to 7 s (690 irreducible k-points) on 4 vCPUs (Intel Xeon), summing to 13 s.", "Together these used 30 vCPU-minutes."]}}